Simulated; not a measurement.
{"subject": "A step of wet etching: the Ge–H bond of Ge(GeH₃)₂(SiH₃)–H, attacked in water by F⁻, with 3 further water molecules", "context": "The cluster is a free molecule that stands for one site of SiGe, with no lattice to hold it. The etchant is met in ammonium fluoride and buffered HF. Clusters and etchants are crossed systematically, so this needn't be a workable etch, and one step's rate isn't a film's etch rate.", "cluster_smiles": "[SiH3][Ge:1]([GeH3])([GeH3])[H:2]", "etchant_smiles": "[F-:3]", "numbered_atoms": "1 is the centre, 2 leaves it, and 3 or an atom like it attacks. Protons on N, O, S and halogens are free to move, so the names are of the starting forms.", "total_charge": -1, "method": {"search": "A learned potential (OrbMol-v2), with a correction for the solvent that we fitted to DFT, searched at random for the complexes, intermediates and saddles, with protons passing directly or by way of the other molecules. It kept only paths on which the named etchant breaks the named bond, though a water may bind the centre too, and which leave the cluster's other bonds whole. So an attack by another of the molecules, on another bond or on a capping group may be faster. Most of that search ran on a quicker network that we taught to copy the potential, which then refined the lowest. All structures are closed shells, so no path by way of radicals, or of the solid's own electrons and holes, was searched.", "structures_and_vibrations": "B3LYP-D4 in PySCF, in a C-PCM continuum of water with SMD's radii (but at least 2 Å for metals), then converged the lowest candidates, followed each saddle downhill to both its ends by relaxations in short steps, and gave the vibrations, by differences of its forces. Its basis is def2-SVP on H to F, and def2-TZVP on heavier atoms without the main groups' f functions, with diffuse functions on N, chalcogens and halogens. Every structure, vibration and energy here is from DFT or beyond. ", "energies": "Final energies are single points by PySCF, in the def2-TZVPD basis with density fitting, in SMD's continuum of water at 25 °C, with SMD18's radii for Br and I and at least 2 Å for each metal. Elements past Kr have def2's scalar-relativistic core potentials, and there is no other relativity, no spin–orbit coupling and no counterpoise correction. The second continuum is C-PCM, with 1.2 times the van der Waals radii (1.32 Å for H, and at least 2.4 Å for metals) and no surface tensions. The values in a vacuum are on the same structures. There most ions with two or more negative charges don't bind their last electrons, which only the basis holds in. CCSD(T) is a composite estimate of its basis limit in a vacuum, with ωB97M-V's solvation energy added: Hartree–Fock in quadruple zeta, MP2's correlation extrapolated from triple and quadruple zeta (both by PySCF), and Psi4's DLPNO-CCSD(T) less its local MP2 in triple zeta, with its normal cut-offs, but for a tight one on pairs and looser ones on triples. The bases are jun-cc-pV(n+d)Z for H, B to F and Al to Cl, cc-pwCVnZ for the d block, and aug-cc-pwCVnZ less its highest diffuse shell for the heavier p block, with core potentials from Cu on. The d block's outer cores and the heavier p block's d shells are correlated, and other cores are frozen. On 14 small reactions of ours, the local approximation was 0.014 eV (0.6% of their mean size) from canonical CCSD(T) on average, and at most 0.04 eV (3%), and bound every complex a little too weakly.", "charges_and_bond_orders": "Charges, Wiberg's bond orders (both in intrinsic atomic orbitals) and frontier levels are ωB97M-V's in SMD. Atoms are numbered by their lines in that point's own structure, and angles are in degrees.", "free_energies": "A free energy adds to each method's energy the zero-point and thermal terms of a rigid rotor and harmonic oscillator, with Grimme's free-rotor entropy for soft modes, at 1 mol/L. Each state is the lowest arrangement that was found for it, with no symmetry number or entropy of conformers, so values are for one bond. Changes of conformer and of hydrogen bonds, the moves of protons away from an intermediate's centre or within the reactants' and products' complexes, and a metal's uptake of water are all taken to be fast.", "barriers_and_rates": "The barrier is the largest rise in free energy along the path, from the separate reactants, their complex, or any intermediate that is reached before that rise's top. B3LYP-D4, with estimated thermal terms, judges which minima off the path are so reached. But where such a minimum seemed deep enough to raise the barrier, and its way in lay within about 30 kJ/mol of that top, ωB97M-V at 25 °C settles it for all methods. Every method's barrier is along the path that is lowest by ωB97M-V, which needn't be its own lowest. Rates are Eyring's, with no tunnelling or recrossing. The continuum is that of pure water at 25 °C at every temperature, which is a rough stand-in for a hot or concentrated bath, and its own entropy is counted in the energy. Bringing molecules together costs a gas's entropy here, so a barrier from the separate reactants probably grows too fast with temperature, by roughly 15 kJ/mol in 100 K, and these rates give no reliable activation energy."}, "known_errors": "These calculations missed their check against measurements, in every method. On 31 measured rates of molecules in water, ωB97M-V's barriers are 13 kJ/mol (17%) off on average, which is over a hundredfold in rate. It orders 49 of 53 clearly different pairs of molecules' rates rightly, but its differences are about as far off as the measured ones are large. Against 19 etch rates of Si, Ge and their compounds, each taken as one site's barrier, it's 27 kJ/mol (30%) off, and orders only 16 of 21 clear pairs rightly, so it doesn't predict selectivities. Its 22 activation energies are 30 kJ/mol (51%) too low on average. No molecule tested an oxidation, fluoride's attack on Si, or any bond of Si or Ge but Si–O, and nothing tested HfO₂, ZrO₂, a low-k film or any III–V compound but AlN. For bonds of Ge, ωB97M-V rightly makes SiGe slower than Si in TMAH, but with a barrier 40 kJ/mol (46%) too high. That of Ge in H₂O₂ is 57 (83%) too high, which wrongly makes it slower than Si there, though it really etches far faster. In our own tests, three new searches in place of the one, with an earlier and less thorough way of following them up, moved 102 barriers by 4 kJ/mol (6%) on average, 13 of them by over 10, and by at most 26. Converging and vibrating the structures again in a triple-zeta basis on every atom moved 21 smaller cases' barriers by 1.2 kJ/mol (1.4%) on average, and by at most 4. The forces leave out the grid's response. Adding it, on a finer grid, moved 34 structures' free energies by 0.3 kJ/mol on average (0.4% of a typical barrier), and by at most 3.", "separate_reactants": {"about": "The zero of every level is the cluster alone at 1 mol/L, and the etchant together with its waters at 1 mol/L, each in the continuum.", "cluster": {"centre": "Ge2", "centre's_charge": -0.03, "centre's_neighbours": [{"atoms": "Ge2–H8", "group": "H, which leaves", "length_ang": 1.548, "bond_order": 0.96, "charge": -0.06}, {"atoms": "Ge2–Si1", "group": "SiH₃", "length_ang": 2.389, "bond_order": 1.0, "charge": 0.44, "angle_from_the_leaving_atom": 109}, {"atoms": "Ge2–Ge3", "group": "GeH₃", "length_ang": 2.439, "bond_order": 0.99, "charge": 0.28, "angle_from_the_leaving_atom": 109}, {"atoms": "Ge2–Ge4", "group": "GeH₃", "length_ang": 2.439, "bond_order": 0.99, "charge": 0.28, "angle_from_the_leaving_atom": 109}], "highest_filled_eV": -9.323, "lowest_empty_eV": 1.135}, "etchant_with_its_waters": {"molecules": "F⁻ + 3 H₂O", "highest_filled_eV": -11.043, "imaginary_modes_counted_as_real_per_cm": ["44i"]}}, "mechanism": "direct: no adduct of the new group was found to lie on the path", "lowest_path_found": [{"point": "the reactants' complex", "molecules": "Ge₃SiH₁₀ + F⁻ + 3 H₂O", "free_energy_at_25_C_kJ_per_mol": {"ωB97M-V": 33.9, "PBE0-D3(BJ)": 33.0, "r²SCAN-D4": 33.3, "LC-ωPBE-D3(BJ)": 33.9, "ωB97M-V in C-PCM": 46.2}, "energy_without_thermal_terms_by_ωB97M-V_kJ_per_mol": -25.2, "centre": "Ge2", "centre's_charge": -0.03, "centre's_neighbours": [{"atoms": "Ge2–H5", "group": "H, which leaves", "length_ang": 1.547, "bond_order": 0.96, "charge": -0.06}, {"atoms": "Ge2–Si1", "group": "SiH₃", "length_ang": 2.39, "bond_order": 0.99, "charge": 0.45, "angle_from_the_leaving_atom": 108}, {"atoms": "Ge2–Ge3", "group": "GeH₃", "length_ang": 2.439, "bond_order": 0.99, "charge": 0.28, "angle_from_the_leaving_atom": 109}, {"atoms": "Ge2–Ge4", "group": "GeH₃", "length_ang": 2.438, "bond_order": 0.99, "charge": 0.28, "angle_from_the_leaving_atom": 109}], "imaginary_modes_counted_as_real_per_cm": ["76i", "9i"]}, {"point": "saddle 1", "what": "Between the two ends of its descents, Ge2–F6 forms, Ge2–H5 breaks and H20 moves from O7 to H5.", "unstable_mode_per_cm": "469i", "that_mode_mostly_changes": ["O7–H20"], "free_energy_at_25_C_kJ_per_mol": {"ωB97M-V": 176.5, "PBE0-D3(BJ)": 168.0, "r²SCAN-D4": 157.2, "LC-ωPBE-D3(BJ)": 182.0, "ωB97M-V in C-PCM": 176.3}, "energy_without_thermal_terms_by_ωB97M-V_kJ_per_mol": 122.7, "centre": "Ge2", "centre's_charge": 0.38, "centre's_neighbours": [{"atoms": "Ge2–H5", "group": "H₂, which leaves", "length_ang": 2.137, "bond_order": 0.18, "charge": -0.25}, {"atoms": "Ge2–Si1", "group": "SiH₃", "length_ang": 2.392, "bond_order": 0.96, "charge": 0.44, "angle_from_the_leaving_atom": 75}, {"atoms": "Ge2–Ge3", "group": "GeH₃", "length_ang": 2.443, "bond_order": 0.96, "charge": 0.28, "angle_from_the_leaving_atom": 86}, {"atoms": "Ge2–Ge4", "group": "GeH₃", "length_ang": 2.442, "bond_order": 0.96, "charge": 0.28, "angle_from_the_leaving_atom": 84}, {"atoms": "Ge2–F6", "group": "F", "length_ang": 1.905, "bond_order": 0.46, "charge": -0.67, "hydrogen_bonds_accepted": 0, "angle_from_the_leaving_atom": 175}], "other_changing_bonds": [{"atoms": "H5–H20", "length_ang": 0.927, "bond_order": 0.58}, {"atoms": "O7–H20", "length_ang": 1.38, "bond_order": 0.3}]}, {"point": "the products' complex", "molecules": "Ge₃SiH₁₀OF⁻ + H₂ + 2 H₂O", "free_energy_at_25_C_kJ_per_mol": {"ωB97M-V": 67.4, "PBE0-D3(BJ)": 83.1, "r²SCAN-D4": 66.9, "LC-ωPBE-D3(BJ)": 78.5, "ωB97M-V in C-PCM": 62.4}, "energy_without_thermal_terms_by_ωB97M-V_kJ_per_mol": 27.6, "centre": "Ge2", "centre's_charge": 0.46, "centre's_neighbours": [{"atoms": "Ge2–H5", "group": "H₂, which leaves", "length_ang": 3.809, "bond_order": 0, "charge": 0.01}, {"atoms": "Ge2–Si1", "group": "SiH₃", "length_ang": 2.385, "bond_order": 0.96, "charge": 0.43}, {"atoms": "Ge2–Ge3", "group": "GeH₃", "length_ang": 2.43, "bond_order": 0.96, "charge": 0.27}, {"atoms": "Ge2–Ge4", "group": "GeH₃", "length_ang": 2.436, "bond_order": 0.95, "charge": 0.24}, {"atoms": "Ge2–F6", "group": "F", "length_ang": 2.168, "bond_order": 0.25, "charge": -0.77, "hydrogen_bonds_accepted": 0}, {"atoms": "Ge2–O9", "group": "OH", "length_ang": 1.984, "bond_order": 0.51, "charge": -0.9, "hydrogen_bonds_accepted": 1}], "imaginary_modes_counted_as_real_per_cm": ["5i"]}], "barrier": {"at_25_C_kJ_per_mol": {"ωB97M-V": 176.5, "PBE0-D3(BJ)": 168.0, "r²SCAN-D4": 157.2, "LC-ωPBE-D3(BJ)": 182.0, "ωB97M-V in C-PCM": 176.3}, "range_over_the_methods_kJ_per_mol": 24.8, "that_range_as_percent_of_ωB97M-V's_barrier": 14, "by_ωB97M-V_it_runs": "from the separate reactants to saddle 1", "its_parts_by_ωB97M-V_kJ_per_mol": {"energy_in_a_vacuum": 65.3, "the_continuum": 57.3, "zero_point_energy": -3.0, "thermal_enthalpy": -0.9, "minus_T_times_entropy": 57.8}, "the_same_rise_by_the_structures'_B3LYP-D4_kJ_per_mol": 171.2}, "rates": [{"celsius": 25, "barrier_by_ωB97M-V_kJ_per_mol": 176.5, "log10_of_the_rate_per_second_with_1_mol_per_L_of_etchant": {"ωB97M-V": -18.1, "PBE0-D3(BJ)": -16.6, "r²SCAN-D4": -14.7, "LC-ωPBE-D3(BJ)": -19.1, "ωB97M-V in C-PCM": -18.1}, "log10_of_the_dilute_rate_constant_from_the_separate_reactants_by_ωB97M-V_L_per_mol_s": -18.1}, {"celsius": 80, "barrier_by_ωB97M-V_kJ_per_mol": 186.8, "log10_of_the_rate_per_second_with_1_mol_per_L_of_etchant": {"ωB97M-V": -14.8, "PBE0-D3(BJ)": -13.5, "r²SCAN-D4": -11.9, "LC-ωPBE-D3(BJ)": -15.6, "ωB97M-V in C-PCM": -14.7}}], "net_reaction": {"about": "That bond's reaction with the neutral reagent, between separate molecules in the continuum with no explicit water, each at 1 mol/L but for water, which is pure. Against eight measured equilibria, ωB97M-V's net reactions are 28 kJ/mol (109%) too favourable for the four in which HF replaces a borate's OH, and 6 (47%) off on average for the rest. Against the NBS tables (Wagman et al., J. Phys. Chem. Ref. Data 11, Suppl. 2, 1982), ωB97M-V in SMD hydrates a lone HF 14 kJ/mol (43%) too weakly, and a water 4 kJ/mol (16%) too strongly, which by itself makes the side with HF too high.", "smiles": "F + [SiH3][GeH]([GeH3])[GeH3] >> [F][Ge]([SiH3])([GeH3])[GeH3] + [H][H]", "free_energy_at_25_C_kJ_per_mol": {"ωB97M-V": -20.9, "PBE0-D3(BJ)": -12.4, "r²SCAN-D4": -26.2, "LC-ωPBE-D3(BJ)": -14.7, "CCSD(T)": -12.0, "ωB97M-V in C-PCM": -19.5}, "energy_without_thermal_terms_by_ωB97M-V_kJ_per_mol": -15.4}, "starts_in_the_search": 9975, "series": ["Ge–H, with SiH₃ or GeH₃ on the centre, in which what changes is the number of GeH₃ groups on the centre", "Ge(GeH₃)₂(SiH₃)–H with each etchant"], "structures_ang": {"the separate cluster": ["Si -0.802 1.005 1.896", "Ge -0.627 -0.116 -0.207", "Ge 0.534 1.290 -1.828", "Ge 0.560 -2.231 0.048", "H -1.515 0.162 2.893", "H -1.540 2.289 1.757", "H 0.556 1.301 2.423", "H -2.052 -0.408 -0.736", "H 0.637 0.581 -3.195", "H 1.963 1.597 -1.334", "H -0.204 2.631 -2.033", "H -0.168 -3.163 1.040", "H 0.675 -2.961 -1.307", "H 1.985 -1.978 0.582"], "the reactants' complex": ["Si 1.544 -0.540 3.193", "Ge 0.586 -0.191 1.032", "Ge 1.823 1.546 -0.151", "Ge 0.635 -2.280 -0.224", "H -0.883 0.260 1.219", "F -2.392 0.889 -1.906", "O -1.743 2.815 -0.298", "O -0.503 0.161 -3.518", "O -3.014 -1.185 -0.478", "H 0.804 -1.588 3.945", "H 2.958 -0.978 3.052", "H 1.523 0.712 3.997", "H 1.306 1.728 -1.591", "H 1.714 2.898 0.585", "H 3.315 1.155 -0.217", "H 0.160 -2.089 -1.678", "H 2.079 -2.824 -0.262", "H -0.263 -3.347 0.438", "H -1.283 2.381 0.435", "H -1.986 2.068 -0.915", "H 0.017 -0.485 -3.017", "H -1.227 0.439 -2.889", "H -2.400 -1.161 0.271", "H -2.770 -0.384 -1.022"], "saddle 1": ["Si 1.065 -0.374 -3.089", "Ge -0.594 0.363 -1.531", "Ge -2.220 -1.274 -0.728", "Ge -0.012 2.211 -0.044", "H 0.834 -0.713 -0.361", "F -1.763 1.298 -2.709", "O 0.869 -0.973 1.930", "O 2.625 0.900 2.611", "O -1.475 -0.580 3.106", "H 2.392 0.180 -2.714", "H 1.149 -1.858 -3.080", "H 0.744 0.069 -4.473", "H -3.193 -1.637 -1.870", "H -3.050 -0.675 0.429", "H -1.539 -2.561 -0.226", "H -0.653 3.521 -0.551", "H 1.519 2.399 -0.001", "H -0.514 1.940 1.386", "H 1.210 -1.873 2.047", "H 0.833 -0.820 0.560", "H 1.973 0.177 2.359", "H 2.519 1.568 1.918", "H -2.121 -0.538 2.385", "H -0.597 -0.750 2.647"], "the products' complex": ["Si 0.362 -2.602 1.655", "Ge 0.476 -0.575 0.404", "Ge 2.243 -0.314 -1.245", "Ge -0.505 1.430 1.379", "H -2.935 -1.643 1.721", "F 2.070 -0.205 1.827", "O -1.327 1.155 -2.475", "O 0.641 3.005 -1.981", "O -0.922 -0.962 -0.949", "H 0.064 -2.317 3.084", "H 1.662 -3.324 1.593", "H -0.689 -3.535 1.156", "H 1.720 -0.301 -2.700", "H 3.029 0.994 -1.011", "H 3.255 -1.478 -1.127", "H 0.427 2.650 1.183", "H -0.709 1.259 2.903", "H -1.878 1.793 0.764", "H -1.200 0.346 -1.889", "H -2.175 1.532 -2.197", "H -0.064 2.326 -2.125", "H 0.929 2.864 -1.067", "H -2.719 -0.922 1.602", "H -1.757 -1.178 -0.506"]}, "run_times": ["search by a learned potential (OrbMol-v2) plus a model of solvation (24 atoms): 484 s on 32 vCPUs (AMD EPYC).", "convergence of saddles, with the descents to their ends, by B3LYP-D4 in C-PCM water, in PySCF (24 atoms): 792 s on 8 vCPUs (AMD EPYC).", "relaxation of the lowest candidates by B3LYP-D4 in C-PCM water, in PySCF, 4 runs (14 to 24 atoms): 79 to 760 s each on 8 vCPUs (AMD EPYC, Intel Xeon).", "vibrations by B3LYP-D4 in C-PCM water, in PySCF, 5 runs (14 to 24 atoms): 206 to 841 s each on 16 vCPUs (AMD EPYC, Intel Xeon).", "search by a learned potential (OrbMol-v2) plus a model of solvation, 3 runs (10 to 14 atoms): 20 to 170 s each on 16 vCPUs (AMD EPYC, Intel Xeon).", "relaxation of the lowest candidates by B3LYP-D4 in C-PCM water, in PySCF, 4 runs (2 to 14 atoms): 12 to 149 s each on 4 vCPUs (AMD EPYC, Intel Xeon).", "vibrations by B3LYP-D4 in C-PCM water, in PySCF, 3 runs (2 to 10 atoms): 4 to 75 s each on 4 vCPUs (AMD EPYC, Intel Xeon).", "search by a learned potential (OrbMol-v2) plus a model of solvation, 2 runs (2 atoms): 11 to 13 s each on 4 vCPUs (AMD EPYC).", "def2-TZVPD single points in PySCF, in four functionals in SMD water, and in ωB97M-V also in C-PCM and a vacuum, 8 runs (2 to 24 atoms): 5 to 1,218 s each on 4 vCPUs (AMD EPYC, Intel Xeon)."]}